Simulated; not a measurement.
{"material": "ScGa₂ on GaN(10-10)", "family": "contacts to nitride semiconductors", "design": {"semiconductor": "GaN", "face": "(10-10)", "contact": "ScGa2"}, "name": "ScGa₂ on GaN(10-10)", "semiconductor": "GaN", "semiconductor_face": "(10-10)", "contact": "ScGa2", "contact_structure": "relaxed from COD 1523235", "contact_space_group": "Imma", "spin": "none, so any magnetic order is left out", "terminating_element": null, "segregated_element": null, "method": "Periodic cells of alternating semiconductor and contact, each with two interfaces and its own orientation of the contact, which takes the strain. The learned potential PET-MAD chose each cell's endings and arrangement. Our DFT code then relaxed all but the semiconductor's middle in r²SCAN (PAW, 480 eV). A barrier joins r²SCAN's Fermi level to the bulk's HSE06 band edges through the electrostatic potential in that middle, with spin–orbit coupling in the valence edge. It and the interface energy are means of the cell's two interfaces. The interface energy is against the bulk semiconductor and the strained contact, whose strain energy is the learned potential's, at the chemical potentials given, which are in the middle of any range that is left free, and against the pure element for any added atoms. That with no reservoir has each cell at the potentials that favour it least, of those that the two crystals allow. A relaxation has settled once its forces are under 0.12 eV/Å and the next step promises under 0.03 eV, or once they are under 0.35 eV/Å and two steps have gained under 0.03 eV.", "check_against_measurements": {"summary": "This method failed its comparison with measurements on such contacts. Against published electron barriers of 13 contacts on GaN and AlN, it was 1.16 eV off (root mean square), though studies of n-type and p-type layers differ by more than that among themselves. Within one study, the difference between two contacts was 1.00 eV off, which is worse than the 0.42 eV of predicting none. AlGaN₂, BN, most compounds and interface energies are unchecked. That comparison came before the search was made to favour stoichiometric faces, and a rerun of most of its cases was still worse than predicting none. The calculated gaps of GaN and AlN are 3.15 and 5.61 eV, against a measured 3.43 (Liu et al., MRS Proceedings) and 6.02 (Physical Review B 82, 075208, 2010). So these values are this method's, and aren't known to be a real contact's.", "properties": {}}, "notes": ["with one cell, the barrier is that of the arrangement found, and another search could give a different one", "every interface is clean and at 0 K; the search lets the outer 3 to 4 Å of each crystal mix, which for a reactive metal can take up most or all of the contact, as that may be only 11 Å thick", "the search is short and can miss the lowest arrangement, and the barriers have no image lowering or band bending", "the k-mesh is shifted to leave out the zone's centre, so states at a band's very edge aren't sampled; a negative barrier means that the Fermi level lies in the band, and its size is rough", "VASP supplied the band edges' small steps from the k-mesh to the true extrema, and the spin–orbit shift", "in choosing the cells, any more or less N than a stoichiometric face has was priced at whichever end of the semiconductor's range of chemical potentials favours it least"], "electron_barrier_eV": 0.81, "hole_barrier_eV": 2.34, "hse06_band_gap_eV": 3.15, "interface_energy_J_per_m2": 0.63, "interface_energy_with_no_reservoir_J_per_m2": 0.92, "values_are": "means over the cells", "cells_without_a_result": 0, "barrier_standard_error_eV": 0.27, "barrier_standard_error_is": "from the 0.27 eV by which such a contact's cells usually scatter", "chemical_potentials_against_the_elements_eV": {"Ga": -0.48, "N": -0.83, "Sc": -0.96}, "cells": [{"contact_face": "(011)", "contact_strains_percent": [4.0, 1.2], "area_angstrom2": 66.2, "formula": "Ga93N60Sc19", "electron_barrier_eV": 0.81, "hole_barrier_eV": 2.34, "interface_energy_J_per_m2": 0.63, "rough_electron_barriers_at_the_semiconductors_upper_and_lower_faces_from_the_field_in_its_middle_eV": [0.91, 0.71], "k_mesh": [4, 4, 1], "largest_force_eV_per_angstrom": 0.09, "relaxation_settled": true, "thickest_mixed_layer_angstrom": 0.0, "contact_atoms": 52, "contact_atoms_over_3.6_angstrom_from_the_semiconductors": 37, "structure_from_the_learned_potential": {"lattice_angstrom": [[6.377, 5.194, 0.0], [-6.377, 5.194, 0.0], [-0.546, -0.369, 35.821]], "species": ["Ga", "Ga", "Ga", "Sc", "Sc", "Sc", "Ga", "Ga", "Ga", "Ga", "Ga", "Ga", "Ga", "Ga", "Ga", "Sc", "Sc", "Sc", "N", "N", "N", "N", "Ga", "Ga", "Ga", "Ga", "Ga", "Ga", "N", "Ga", "N", "N", "N", "Ga", "N", "N", "N", "Ga", "Ga", "Ga", "Ga", "N", "N", "N", "N", "N", "Ga", "Ga", "Ga", "Ga", "Ga", "N", "Ga", "N", "Ga", "N", "Ga", "N", "Ga", "N", "Ga", "N", "Ga", "N", "Ga", "N", "Ga", "N", "Ga", "N", "Ga", "N", "Ga", "N", "Ga", "N", "Ga", "N", "Ga", "N", "Ga", "N", "Ga", "N", "Ga", "N", "Ga", "N", "Ga", "N", "Ga", "N", "Ga", "N", "Ga", "N", "Ga", "N", "Ga", "N", "Ga", "N", "Ga", "N", "Ga", "N", "Ga", "N", "Ga", "N", "Ga", "N", "Ga", "N", "Ga", "Ga", "Ga", "N", "N", "N", "Ga", "N", "N", "N", "N", "N", "Ga", "Ga", "Ga", "Ga", "Ga", "Ga", "N", "N", "Ga", "Ga", "N", "N", "Sc", "Sc", "Sc", "Sc", "Ga", "Ga", "Ga", "Ga", "Ga", "Ga", "Ga", "Ga", "Ga", "Sc", "Sc", "Sc", "Sc", "Sc", "Sc", "Ga", "Ga", "Ga", "Ga", "Ga", "Ga", "Ga", "Ga", "Ga", "Ga", "Ga", "Ga", "Sc", "Sc", "Sc"], "cartesian_positions_angstrom": [[1.01, 1.418, -15.296], [3.187, 6.632, -15.292], [-1.028, 6.611, -15.277], [-1.035, 9.582, -15.28], [1.018, 4.379, -15.298], [-3.199, 4.425, -15.227], [-3.2, 7.628, -14.48], [1.084, 7.713, -14.266], [-1.096, 2.522, -14.272], [3.175, 4.737, -13.464], [-5.346, 4.877, -13.276], [-1.049, 4.876, -13.26], [5.211, 5.888, -12.494], [1.148, 5.891, -12.488], [-3.203, 5.935, -12.374], [-1.266, 8.159, -12.169], [1.251, 2.967, -12.165], [-3.192, 3.016, -11.748], [-1.701, 3.225, -10.161], [1.698, 8.42, -10.161], [-1.564, 8.413, -10.149], [1.56, 3.219, -10.146], [4.795, 5.197, -10.125], [1.583, 5.197, -10.125], [-4.745, 5.177, -10.082], [-1.632, 5.174, -10.078], [-0.058, 2.594, -9.241], [0.057, 7.789, -9.243], [0.024, 0.633, -9.216], [-3.189, 7.796, -9.235], [-0.024, 5.827, -9.216], [3.188, 5.807, -9.197], [-3.188, 5.85, -9.137], [3.187, 7.761, -9.046], [-0.018, 3.224, -7.396], [0.017, 8.417, -7.397], [3.188, 3.222, -7.389], [0.01, 10.374, -7.347], [-0.01, 5.181, -7.347], [3.188, 5.164, -7.332], [-3.188, 5.201, -7.298], [-3.189, 3.242, -7.283], [4.788, 5.822, -6.448], [1.588, 5.822, -6.448], [-4.792, 5.834, -6.427], [-1.586, 5.834, -6.427], [-1.589, 7.789, -6.454], [1.589, 2.595, -6.454], [1.576, 7.778, -6.41], [-1.577, 2.584, -6.41], [1.593, 5.19, -4.588], [1.592, 3.236, -4.617], [-1.591, 5.196, -4.581], [-1.59, 3.24, -4.595], [4.784, 5.19, -4.588], [-1.593, 8.43, -4.618], [-4.785, 5.196, -4.581], [1.59, 8.434, -4.596], [0.0, 2.599, -3.682], [0.0, 0.642, -3.682], [-3.188, 2.599, -3.682], [3.188, 5.836, -3.682], [3.188, 2.599, -3.682], [-3.188, 5.836, -3.682], [0.0, 7.792, -3.682], [0.0, 5.836, -3.682], [3.188, 5.196, -1.841], [3.188, 3.239, -1.841], [0.0, 5.196, -1.841], [0.0, 3.239, -1.841], [0.0, 0.002, -1.841], [0.0, 8.433, -1.841], [-3.188, 5.196, -1.841], [-3.188, 3.239, -1.841], [1.594, 2.599, -0.92], [-4.783, 5.836, -0.92], [-1.594, 2.599, -0.92], [4.783, 5.836, -0.92], [-1.594, 7.792, -0.92], [-1.594, 5.836, -0.92], [1.594, 7.792, -0.92], [1.594, 5.836, -0.92], [4.783, 5.196, 0.92], [-1.594, 8.433, 0.92], [1.594, 5.196, 0.92], [1.594, 3.239, 0.92], [-4.783, 5.196, 0.92], [1.594, 8.433, 0.92], [-1.594, 5.196, 0.92], [-1.594, 3.239, 0.92], [3.188, 2.599, 1.841], [-3.188, 5.836, 1.841], [0.0, 2.599, 1.841], [0.0, 0.642, 1.841], [0.0, 7.792, 1.841], [0.0, 5.836, 1.841], [-3.188, 2.599, 1.841], [3.188, 5.836, 1.841], [0.0, 0.002, 3.682], [0.0, 8.433, 3.682], [3.188, 5.196, 3.682], [3.188, 3.239, 3.682], [-3.188, 5.196, 3.682], [-3.188, 3.239, 3.682], [0.0, 5.196, 3.682], [0.0, 3.239, 3.682], [-1.594, 7.788, 4.591], [-1.594, 5.831, 4.625], [1.595, 2.604, 4.587], [-4.784, 5.842, 4.596], [1.594, 7.798, 4.588], [1.595, 5.842, 4.596], [-1.594, 2.599, 4.587], [4.782, 5.835, 4.606], [-4.796, 5.198, 6.412], [1.609, 5.198, 6.413], [4.783, 5.187, 6.442], [-1.594, 3.242, 6.433], [1.593, 3.242, 6.436], [1.595, 8.436, 6.436], [-1.593, 5.191, 6.471], [-1.593, 8.429, 6.439], [-0.021, 0.642, 7.366], [3.21, 5.836, 7.367], [-3.201, 5.851, 7.371], [0.012, 5.852, 7.372], [3.199, 7.795, 7.341], [-0.01, 2.602, 7.342], [-3.182, 7.809, 7.353], [-0.004, 7.809, 7.355], [-3.586, 5.234, 9.166], [0.406, 5.236, 9.167], [-3.21, 3.302, 9.164], [0.024, 3.308, 9.165], [-6.154, 5.196, 9.22], [2.973, 5.199, 9.223], [3.169, 3.226, 9.204], [0.024, 8.42, 9.209], [1.56, 2.456, 10.225], [1.63, 7.658, 10.239], [-1.594, 3.391, 10.368], [-1.595, 8.19, 10.454], [4.776, 5.754, 11.163], [-2.992, 5.745, 11.547], [-0.167, 5.744, 11.562], [2.669, 2.652, 12.873], [0.483, 7.87, 12.879], [-1.622, 2.334, 13.026], [-3.658, 3.879, 13.272], [0.439, 3.861, 13.286], [4.757, 4.004, 13.359], [0.606, 0.794, 13.573], [2.52, 5.996, 13.589], [-1.61, 6.125, 13.85], [0.489, 8.355, 15.606], [-1.626, 3.151, 15.599], [2.654, 3.159, 15.592], [-3.727, 5.255, 15.62], [0.502, 5.251, 15.628], [4.75, 5.31, 15.598], [2.612, 6.43, 16.464], [0.518, 1.217, 16.447], [-1.604, 6.438, 16.581], [-3.739, 3.528, 17.671], [0.501, 3.514, 17.642], [-1.621, 8.754, 17.68], [2.618, 4.656, 18.511], [0.519, 9.862, 18.502], [-1.617, 4.65, 18.532], [-1.622, 1.658, 18.579], [-3.756, 6.831, 18.537], [0.518, 6.877, 18.623]]}, "structure_relaxed_in_r2scan": {"lattice_angstrom": [[6.377, 5.194, 0.0], [-6.377, 5.194, 0.0], [-0.539, -0.358, 35.836]], "species": ["Ga", "Ga", "Ga", "Sc", "Sc", "Sc", "Ga", "Ga", "Ga", "Ga", "Ga", "Ga", "Ga", "Ga", "Ga", "Sc", "Sc", "Sc", "N", "N", "N", "N", "Ga", "Ga", "Ga", "Ga", "Ga", "Ga", "N", "Ga", "N", "N", "N", "Ga", "N", "N", "N", "Ga", "Ga", "Ga", "Ga", "N", "N", "N", "N", "N", "Ga", "Ga", "Ga", "Ga", "Ga", "N", "Ga", "N", "Ga", "N", "Ga", "N", "Ga", "N", "Ga", "N", "Ga", "N", "Ga", "N", "Ga", "N", "Ga", "N", "Ga", "N", "Ga", "N", "Ga", "N", "Ga", "N", "Ga", "N", "Ga", "N", "Ga", "N", "Ga", "N", "Ga", "N", "Ga", "N", "Ga", "N", "Ga", "N", "Ga", "N", "Ga", "N", "Ga", "N", "Ga", "N", "Ga", "N", "Ga", "N", "Ga", "N", "Ga", "N", "Ga", "N", "Ga", "N", "Ga", "Ga", "Ga", "N", "N", "N", "Ga", "N", "N", "N", "N", "N", "Ga", "Ga", "Ga", "Ga", "Ga", "Ga", "N", "N", "Ga", "Ga", "N", "N", "Sc", "Sc", "Sc", "Sc", "Ga", "Ga", "Ga", "Ga", "Ga", "Ga", "Ga", "Ga", "Ga", "Sc", "Sc", "Sc", "Sc", "Sc", "Sc", "Ga", "Ga", "Ga", "Ga", "Ga", "Ga", "Ga", "Ga", "Ga", "Ga", "Ga", "Ga", "Sc", "Sc", "Sc"], "cartesian_positions_angstrom": [[1.021, 1.482, -15.304], [3.179, 6.667, -15.319], [-1.039, 6.678, -15.279], [-1.066, 9.64, -15.292], [1.051, 4.44, -15.307], [-3.203, 4.471, -15.201], [-3.198, 7.711, -14.421], [1.091, 7.774, -14.263], [-1.105, 2.566, -14.281], [3.175, 4.83, -13.439], [-5.35, 4.942, -13.284], [-1.038, 4.924, -13.28], [5.236, 5.923, -12.475], [1.118, 5.93, -12.472], [-3.193, 5.936, -12.321], [-1.218, 8.161, -12.172], [1.199, 2.97, -12.167], [-3.184, 3.068, -11.769], [-1.696, 3.236, -10.142], [1.697, 8.43, -10.144], [-1.561, 8.414, -10.146], [1.56, 3.22, -10.145], [4.807, 5.204, -10.159], [1.569, 5.203, -10.158], [-4.719, 5.182, -10.091], [-1.657, 5.181, -10.09], [-0.056, 2.596, -9.244], [0.056, 7.79, -9.247], [0.034, 0.636, -9.212], [-3.188, 7.803, -9.239], [-0.034, 5.83, -9.212], [3.188, 5.807, -9.207], [-3.188, 5.866, -9.102], [3.188, 7.759, -9.061], [-0.014, 3.227, -7.386], [0.014, 8.42, -7.387], [3.188, 3.228, -7.377], [0.012, 10.377, -7.363], [-0.012, 5.184, -7.363], [3.188, 5.167, -7.356], [-3.188, 5.204, -7.295], [-3.188, 3.241, -7.281], [4.787, 5.824, -6.452], [1.59, 5.824, -6.451], [-4.795, 5.835, -6.419], [-1.582, 5.835, -6.419], [-1.59, 7.789, -6.457], [1.59, 2.595, -6.457], [1.577, 7.78, -6.416], [-1.577, 2.586, -6.416], [1.593, 5.19, -4.6], [1.593, 3.236, -4.612], [-1.59, 5.195, -4.586], [-1.59, 3.238, -4.592], [4.784, 5.19, -4.6], [-1.593, 8.43, -4.612], [-4.786, 5.195, -4.586], [1.59, 8.432, -4.592], [0.0, 2.599, -3.682], [0.0, 0.642, -3.682], [-3.188, 2.599, -3.682], [3.188, 5.836, -3.682], [3.188, 2.599, -3.682], [-3.188, 5.836, -3.682], [0.0, 7.792, -3.682], [0.0, 5.836, -3.682], [3.188, 5.196, -1.841], [3.188, 3.239, -1.841], [0.0, 5.196, -1.841], [0.0, 3.239, -1.841], [0.0, 0.002, -1.841], [0.0, 8.433, -1.841], [-3.188, 5.196, -1.841], [-3.188, 3.239, -1.841], [1.594, 2.599, -0.92], [-4.783, 5.836, -0.92], [-1.594, 2.599, -0.92], [4.783, 5.836, -0.92], [-1.594, 7.792, -0.92], [-1.594, 5.836, -0.92], [1.594, 7.792, -0.92], [1.594, 5.836, -0.92], [4.783, 5.196, 0.92], [-1.594, 8.433, 0.92], [1.594, 5.196, 0.92], [1.594, 3.239, 0.92], [-4.783, 5.196, 0.92], [1.594, 8.433, 0.92], [-1.594, 5.196, 0.92], [-1.594, 3.239, 0.92], [3.188, 2.599, 1.841], [-3.188, 5.836, 1.841], [0.0, 2.599, 1.841], [0.0, 0.642, 1.841], [0.0, 7.792, 1.841], [0.0, 5.836, 1.841], [-3.188, 2.599, 1.841], [3.188, 5.836, 1.841], [0.0, 0.002, 3.682], [0.0, 8.433, 3.682], [3.188, 5.196, 3.682], [3.188, 3.239, 3.682], [-3.188, 5.196, 3.682], [-3.188, 3.239, 3.682], [0.0, 5.196, 3.682], [0.0, 3.239, 3.682], [-1.594, 7.787, 4.6], [-1.594, 5.832, 4.618], [1.595, 2.604, 4.595], [-4.784, 5.842, 4.592], [1.593, 7.797, 4.595], [1.596, 5.842, 4.593], [-1.594, 2.597, 4.593], [4.782, 5.835, 4.598], [-4.798, 5.205, 6.422], [1.608, 5.205, 6.422], [4.782, 5.193, 6.445], [-1.595, 3.244, 6.427], [1.593, 3.249, 6.429], [1.594, 8.443, 6.429], [-1.594, 5.195, 6.476], [-1.594, 8.433, 6.439], [-0.021, 0.644, 7.36], [3.208, 5.837, 7.36], [-3.202, 5.856, 7.36], [0.012, 5.857, 7.361], [3.198, 7.793, 7.34], [-0.011, 2.6, 7.34], [-3.188, 7.811, 7.357], [-0.001, 7.811, 7.359], [-3.592, 5.23, 9.169], [0.402, 5.233, 9.173], [-3.204, 3.306, 9.142], [0.014, 3.307, 9.143], [-6.186, 5.209, 9.242], [2.994, 5.209, 9.241], [3.159, 3.227, 9.202], [0.03, 8.422, 9.204], [1.545, 2.455, 10.217], [1.645, 7.651, 10.226], [-1.596, 3.398, 10.361], [-1.594, 8.177, 10.438], [4.772, 5.757, 11.15], [-2.975, 5.728, 11.531], [-0.213, 5.73, 11.54], [2.679, 2.609, 12.88], [0.478, 7.812, 12.882], [-1.614, 2.279, 13.02], [-3.668, 3.815, 13.215], [0.447, 3.811, 13.247], [4.763, 3.997, 13.301], [0.653, 0.741, 13.545], [2.496, 5.937, 13.548], [-1.609, 6.086, 13.856], [0.497, 8.351, 15.581], [-1.622, 3.137, 15.578], [2.662, 3.158, 15.572], [-3.709, 5.213, 15.606], [0.488, 5.214, 15.617], [4.762, 5.307, 15.528], [2.615, 6.42, 16.392], [0.533, 1.213, 16.399], [-1.603, 6.469, 16.565], [-3.725, 3.511, 17.7], [0.49, 3.505, 17.661], [-1.611, 8.775, 17.694], [2.614, 4.663, 18.486], [0.532, 9.862, 18.526], [-1.616, 4.665, 18.559], [-1.618, 1.667, 18.588], [-3.742, 6.867, 18.58], [0.521, 6.896, 18.632]]}}], "notes_on_the_results": {"notes": ["the search could add or remove atoms at the chemical potentials given, as if from a reservoir, and the interface energy includes what that gained; had the two crystals been their only source, with pure elements left over, the same cells would give 0.92 J/m², or less if those elements reacted in turn"]}, "run_times": ["structure search with the learned potential PET-MAD (172 atoms): 688 s on 16 vCPUs (Intel Xeon).", "r²SCAN relaxation in our DFT code (172 atoms): 175 s on 16 vCPUs (Intel Xeon).", "r²SCAN single point in our DFT code (172 atoms): 1,866 s on 16 vCPUs (Intel Xeon)."]}